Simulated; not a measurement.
{"formula": "Sr2AgGaF8", "space_group": "C2/m", "property": "lattice thermal conductivity", "of": {"temperature_K": 300}, "method": {"name": "harmonic phonons by finite displacements in r²SCAN", "program": "Our DFT code for the forces and phonopy 4.13 for the interpolation, with our own scripts for the force constants and sums", "known_error": "In our tests of r²SCAN, 11 of 136 crystals with a measured structure had an imaginary mode, and in 7 crystals whose lowest mode was at 20i to 73i cm⁻¹, VASP's lay within 9 cm⁻¹ of it."}, "notes": ["Wavevectors q are in the reciprocal axes of the conventional cell.", "The remaining notes are on the crystal's structure and ground state.", "r²SCAN puts Cu's and Ag's filled d levels too high, so such a compound's gap is typically 1 to 2 eV too narrow, and can close."], "structure": {"cell": {"a": 6.766, "b": 7.096, "c": 7.748, "beta": 94.69}, "sites": [["Ag", "2a", 0, 0, 0], ["Sr", "4i", 0.4431, 0, 0.7393], ["Ga", "2c", 0, 0, 0.5], ["F", "4i", 0.2694, 0, 0.4502], ["F", "4i", 0.3109, 0, 0.0188], ["F", "8j", 0.067, 0.1801, 0.6774]], "relaxed_in": "r²SCAN", "starting_structure": "a calculated one from the Alexandria database"}, "values": {"conductivity_W_per_m_K": null}, "ground_state": {"method": "r²SCAN", "program": "our DFT code", "energy_above_hull_meV_per_atom": 59, "magnetic_order": "none"}, "notes_on_the_results": {"notes": ["No conductivity was calculated, since the Boltzmann equation needs every phonon to be real.", "There are imaginary modes at 5 of the 6 wavevectors that were calculated. The lowest calculated mode is 75i cm⁻¹ at q = (1, 0, 1/2). It has 99% of its kinetic energy on F, and moves the atoms mostly along b. F moves furthest. So the crystal would distort at 0 K, unless zero-point motion prevents it. Heat can make such a structure stable, which harmonic phonons can't show."]}, "run_times": {"this_property": ["Our DFT code, r²SCAN single point, 27 runs (12 atoms, 128 k-points): 19 to 28 s each on 4 vCPUs (AMD EPYC), summing to 11 min.", "Our DFT code, r²SCAN single point, 74 runs (24 atoms): from 9 s to 22 s (both of those: 64 k-points) on 16 vCPUs, summing to 18 min.", "Our DFT code, r²SCAN DFPT permittivity and Born charges with their ground state (12 atoms, 75 k-points, further k-points of its own for the field's response): 15 s on 16 vCPUs (AMD EPYC).", "phonopy, phonon spectrum and thermal properties from given force constants (12 atoms): 4 s on 4 vCPUs (AMD EPYC).", "phonopy, phonon density of states from given force constants (12 atoms): 2 s on 4 vCPUs (AMD EPYC).", "Together these used 5.5 vCPU-hours."]}}